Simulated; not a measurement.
{"formula": "InP4N7", "space_group": "Pmn2_1", "property": "elastic stiffness", "method": {"name": "r²SCAN, from the stresses under strains of about 1% with the atoms relaxed, at 0 K", "program": "dft", "known_error": "In our tests of r²SCAN on semiconductors and insulators without moments, the bulk modulus was typically 6% from the measured one (167 crystals), and the shear modulus 4%, mostly too high (57)."}, "notes": ["The constants are the independent ones, in Voigt's notation, with x along a and y in the plane of a and b.", "The first three moduli are a polycrystal's, as Hill's means of Reuss's and Voigt's bounds, and they give the sound speeds and the Debye temperature. The hydrostatic bulk modulus is a single crystal's, in the limit of zero pressure. The minimum conductivity is Cahill's estimate of what vibrations alone would carry in the same solid fully disordered, at high temperature, and isn't the crystal's.", "An elastically stable crystal can still have unstable vibrations.", "The remaining notes are on the crystal's structure and ground state.", "The gap in r²SCAN is typically 20 to 30% too narrow, by our tests."], "values": {"bulk_modulus_GPa": 118, "shear_modulus_GPa": 96.9, "young_modulus_GPa": 228, "poisson_ratio": 0.18, "elastically_stable": true, "elastic_constants_GPa": {"C11": 252, "C12": 63.6, "C13": 46.7, "C22": 245, "C23": 32.7, "C33": 282, "C44": 83.6, "C55": 96.7, "C66": 95.3}, "density_g_per_cm3": 3.93, "hydrostatic_bulk_modulus_GPa": 118, "bulk_modulus_bounds_GPa": [118, 118], "shear_modulus_bounds_GPa": [96.2, 97.5], "universal_anisotropy_index": 0.07, "bulk_over_shear_modulus": 1.22, "young_moduli_along_x_y_z_GPa": [230, 228, 271], "linear_compressibilities_along_x_y_z_per_TPa": [2.7, 3.01, 2.75], "longitudinal_sound_speed_km_per_s": 7.94, "transverse_sound_speed_km_per_s": 4.97, "mean_sound_speed_km_per_s": 5.47, "debye_temperature_K": 714, "minimum_lattice_thermal_conductivity_W_per_m_K": 1.9}, "structure": {"cell": {"a": 12.233, "b": 4.982, "c": 4.672}, "sites": [["In", "2a", 0, 0.1729, 0], ["P", "4b", 0.119, 0.673, 0.4816], ["P", "4b", 0.2477, 0.8212, 0.9547], ["N", "2a", 0, 0.7485, 0.3692], ["N", "4b", 0.1345, 0.7532, 0.8101], ["N", "4b", 0.1511, 0.3699, 0.4084], ["N", "4b", 0.2133, 0.8794, 0.3066]], "relaxed_in": "r²SCAN", "starting_structure": "a calculated one from the Alexandria database"}, "ground_state": {"method": "r²SCAN", "program": "dft", "energy_above_hull_meV_per_atom": 61, "magnetic_order": "none"}, "run_times": {"this_property": ["r²SCAN relaxation in a fixed cell for the elastic constants, 7 runs (24 atoms, 60 k-points): from 10 s (1 step) to 32 s (7 steps) on 16 vCPUs (AMD EPYC), summing to 2.8 min."]}}